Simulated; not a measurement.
{"formula": "Pd2CuAu2", "space_group": "C2/m", "property": "electric field gradients and quadrupole couplings", "method": {"name": "r²SCAN", "program": "our DFT code", "known_error": "These runs use's own PAW data, which differ from the ground state's."}, "notes": ["The gradients are for atoms at rest. Vzz is the tensor's principal value of largest size. A coupling is the size of eQVzz/h, for the isotope's tabulated quadrupole moment Q (Stone, IAEA, INDC(NDS)-0833, 2021).", "Spin–orbit coupling is left out, which can move the gradients at and beside Au. In our tests it moved some heavy elements' by next to nothing, and Bi's in Bi₂Se₃ by over half."], "caution": "Some of these results are doubtful; see the notes after them.", "structure": {"cell": {"a": 9.364, "b": 2.856, "c": 6.859, "beta": 123.34}, "sites": [["Pd", "4i", 0.406, 0, 0.6145], ["Cu", "2a", 0, 0, 0], ["Au", "4i", 0.2092, 0, 0.7994]], "relaxed_in": "r²SCAN", "starting_structure": "a calculated one from the Alexandria database"}, "values": {"sites": {"Pd": {"Vzz_1e21_V_per_m2": 0.53, "asymmetry": 0.1, "isotope": "105Pd", "quadrupole_coupling_size_MHz": 8.41, "highest_NQR_line_MHz": 2.52}, "Cu": {"Vzz_1e21_V_per_m2": -1.16, "asymmetry": 0.1, "isotope": "63Cu", "quadrupole_coupling_size_MHz": 6.18, "highest_NQR_line_MHz": 3.09}, "Au": {"Vzz_1e21_V_per_m2": 2.14, "asymmetry": 0.05, "Vzz_axis": "at 39° to its shortest bond (to Cu)", "isotope": "197Au", "quadrupole_coupling_size_MHz": 28.3, "highest_NQR_line_MHz": 14.1}}}, "ground_state": {"method": "r²SCAN", "program": "our DFT code", "energy_above_hull_meV_per_atom": 42, "magnetic_order": "none"}, "notes_on_the_results": {"notes": ["By Löwdin's projections in our DFT code, Au's d orbitals hold 9.74 electrons, and dxy + dx²−y² − (dxz + dyz)/2 − dz² is −0.01, with z along the axis of Vzz. These counts move charge from anions to cations, so they compare only between sites with like neighbours, and to about 0.03 electron. A positive imbalance makes Vzz more positive, but uneven p orbitals, which aren't counted, often outweigh it.", "The gradient at Pd is what is left of large parts that cancel. In our repeats of gradients over 0.3 × 10²¹ V/m² that passed our other checks, our DFT code's and VASP's sizes differed by over a quarter at 3 of 36 sites of Pd.", "The gradient at Au is less sure than the known error says. Those of linear gold(I) were 11 to 38% too small, and those of square-planar gold(III) up to 1.9 mm/s off, most of all where the measured one is near zero.", "At Pd and Cu, a coarser mesh of k-points may change the gradient by up to a quarter, or by 0.04 × 10²¹ V/m² where it is small."]}, "run_times": {"this_property": ["Our DFT code, r²SCAN single point with electric field gradients (5 atoms, 5,070 k-points): 55 s on 16 vCPUs (Intel Xeon).", "Our DFT code, r²SCAN single point with electric field gradients on a coarser k-mesh as a check (5 atoms, 2,400 k-points): 74 s on 4 vCPUs (Intel Xeon).", "Our DFT code, r²SCAN single point (5 atoms, 1,200 k-points): 62 s on 4 vCPUs (Intel Xeon).", "Together these used 24 vCPU-minutes."]}}